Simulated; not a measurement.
{"material": "amorphous Ga₂₄Sb₁₈Se₅₈", "nominal_atomic_percent": {"Ga": 24.0, "Sb": 18.0, "Se": 58.0}, "how_its_cells_were_made": "A learned potential (a NEP) cooled 6 melts of about 100 atoms (starting temperature 1200 K) at 0.7 K/ps, under 0.3 GPa, and another, PET-MAD, annealed them. VASP, in r²SCAN+rVV10 without spin, then relaxed each glass's atoms and volume at 0 K. The melts were cooled under a load, which was chosen to bring six trial glasses near their measured densities. So fast a quench leaves more disorder than a real glass has, and the composition may really crystallise or unmix.", "cell": "Number 2 of 6. One cell's values scatter about the glass's.", "atoms_in_the_cell": {"Ga": 24, "Sb": 18, "Se": 58}, "structure": {"method": "A learned potential's quench, last relaxed in r²SCAN+rVV10 by our DFT code.", "cubic_cell_side_angstrom": 14.226, "positions_angstrom": {"Ga": [[0.74, 8.53, 11.97], [1.08, 12.48, 11.13], [10.37, 12.21, 9.17], [6.96, 4.25, 1.19], [2.15, 13.29, 14.0], [5.57, 12.69, 0.86], [13.18, 0.29, 8.86], [4.43, 10.63, 5.98], [11.14, 10.73, 3.04], [1.71, 4.85, 12.37], [2.28, 14.22, 2.89], [9.36, 9.98, 6.17], [5.51, 3.76, 11.2], [3.18, 7.55, 0.55], [7.6, 11.71, 3.8], [13.48, 5.94, 13.91], [2.51, 9.99, 8.95], [3.95, 2.3, 14.18], [13.4, 1.3, 4.53], [11.05, 7.12, 7.81], [12.3, 8.26, 4.71], [4.16, 7.11, 10.85], [4.07, 10.51, 12.54], [7.12, 0.2, 12.07]], "Sb": [[7.67, 13.52, 7.3], [8.38, 4.94, 7.96], [2.31, 7.0, 3.96], [10.7, 3.27, 14.08], [7.35, 6.73, 13.02], [12.11, 4.45, 3.76], [13.95, 1.26, 12.39], [3.05, 4.15, 4.17], [10.89, 5.78, 10.77], [9.06, 11.67, 12.72], [10.08, 0.2, 1.35], [10.6, 0.55, 6.52], [3.48, 6.97, 6.61], [5.36, 14.13, 9.0], [2.42, 1.26, 6.54], [6.73, 2.52, 4.58], [0.87, 10.97, 5.76], [8.17, 8.11, 4.64]], "Se": [[12.47, 1.47, 0.4], [1.9, 3.83, 6.51], [9.21, 7.35, 9.43], [2.77, 10.31, 4.26], [13.5, 6.25, 5.03], [5.88, 10.53, 14.05], [0.06, 3.16, 3.3], [3.13, 11.9, 7.66], [12.84, 1.97, 6.98], [11.66, 5.37, 1.18], [10.06, 5.72, 6.14], [11.1, 1.31, 3.89], [14.13, 12.74, 13.24], [1.89, 1.31, 0.76], [9.46, 0.2, 9.17], [8.39, 11.04, 8.16], [4.51, 9.46, 10.32], [8.36, 2.43, 6.65], [8.43, 3.15, 2.69], [9.88, 11.92, 4.75], [7.16, 9.66, 2.83], [3.28, 3.0, 11.91], [9.92, 3.67, 9.6], [5.43, 5.52, 9.62], [7.33, 13.51, 2.28], [7.37, 4.1, 12.84], [4.7, 6.57, 13.11], [4.38, 7.68, 2.53], [12.3, 12.56, 7.72], [3.26, 12.3, 1.68], [1.21, 0.07, 9.6], [0.24, 13.47, 3.89], [5.91, 12.4, 5.38], [5.53, 4.81, 4.99], [1.43, 8.5, 7.39], [1.59, 5.64, 0.48], [13.49, 10.04, 3.59], [4.62, 3.98, 1.44], [11.63, 9.26, 6.85], [10.97, 11.04, 11.14], [5.78, 0.72, 14.0], [12.91, 8.06, 13.0], [7.03, 12.29, 11.08], [1.79, 6.66, 10.71], [12.81, 6.29, 9.14], [4.59, 1.99, 7.7], [7.82, 6.51, 1.23], [5.5, 8.63, 6.67], [10.45, 8.32, 3.15], [13.63, 4.19, 12.19], [11.98, 0.99, 10.8], [3.39, 12.78, 11.94], [3.81, 0.94, 4.37], [0.47, 10.31, 10.25], [6.76, 1.81, 10.29], [11.2, 11.98, 1.02], [9.42, 0.07, 12.88], [2.15, 9.5, 13.71]]}}, "density": {"method": "The volume that VASP's r²SCAN+rVV10 gave after the learned potential's quench.", "known_error": "It was about 4% under the measured density in 32 chalcogenide glasses and films.", "g_per_cm3": 4.87}, "thermal_conductivity": {"method": "Calculated by the harmonic theory of Allen and Feldman, in r²SCAN+rVV10 without spin, by our plane-wave PAW DFT code. That relaxed the cell's atoms again at its volume, to 0.003 eV/Å, and found its force constants by perturbation theory, at 420 eV and Γ. They were interpolated to 4×4×4 wavevectors, with the long-ranged forces of the Born charges. A mode's diffusivity sums its couplings to the others by the heat flux, and we gave that sum's delta function a Gaussian's standard deviation of 0.4 meV, which is four spacings of the lower half of the modes. The modes have Bose–Einstein statistics, and the structure is frozen at every temperature. Anharmonicity, the long free paths of sound waves, any electrons' heat and a film's interfaces are left out.", "known_error": "It usually reads low, and it failed its check on changes. For about 35 chalcogenide glasses and films at room temperature, it gave a median of about 0.75 of the measured value, and 0.6 to 1.15 for eight in ten. Most bulk selenides read about 0.7, as did Ge₂Sb₂Te₅, the best-measured film, while one laboratory's films and two Te-rich glasses mostly read high. It followed the changes among bulk Ge–Ga–Se glasses, but among like tellurides it did worse than assuming none. Other temperatures are unchecked, and many such glasses soften or crystallise below 600 K.", "at_300_k_w_per_m_k": 0.176, "along_x_y_and_z_at_300_k_w_per_m_k": [0.172, 0.173, 0.183], "by_temperature_w_per_m_k": {"100 K": 0.153, "150 K": 0.166, "200 K": 0.172, "250 K": 0.174, "300 K": 0.176, "400 K": 0.178, "500 K": 0.178, "600 K": 0.179}}, "dielectric_response": {"method": "Perturbation theory in r²SCAN+rVV10 by our DFT code, on one shifted k-point, with the ions' part from the harmonic modes at Γ. One soft mode can dominate that part in a cell.", "known_error": "These weren't checked against measurements, and defect levels in a quenched cell's gap can inflate them. In 99 chalcogenide cells the electronic constant was a median 6% above that of a method in VASP, and the static one 9%. In this cell, the program warned that the k-points may be too few for this response.", "electronic_dielectric_constant": 8.5, "static_dielectric_constant": 18.3, "mean_born_charges_e": {"Ga": 2.51, "Sb": 2.61, "Se": -1.85}}, "run_times": ["r²SCAN+rVV10 relaxation, perturbation theory with a field and Allen–Feldman sums in our DFT code (100 atoms): 3,267 s on 16 vCPUs (AMD EPYC)."]}